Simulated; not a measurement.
{"formula": "Ca2Ir2Si2C", "space_group": "C2/m", "property": "plasma frequency and Fermi velocity", "method": {"name": "r²SCAN", "program": "The DFT code and BoltzTraP2 26.3.1", "known_error": "In our tests on 28 metals, its plasma frequencies missed the measured ones by 13% in the median and were mostly too high, most of all in the magnets Fe and FeSn, at 1.7 and 2.6 times the measured."}, "notes": ["BoltzTraP2 interpolated the bands from 1224 irreducible k-points. The sums over the Fermi surface are at 300 K, without spin–orbit coupling. The plasma frequency is Drude's, unscreened. All electrons are taken to have one mean free path λ, which isn't calculated. Correlations that make electrons heavier are left out."], "values": {"plasma_frequency_eV": 2.91, "rms_fermi_velocity_1e5_m_per_s": 3.3, "resistivity_times_mean_free_path_1e-16_ohm_m2": 21.6, "lowest_plasma_frequency_eV": 2.01, "highest_plasma_frequency_eV": 3.47, "resistivity_times_mean_free_path_along_best_axis_1e-16_ohm_m2": 15.2, "resistivity_times_mean_free_path_along_worst_axis_1e-16_ohm_m2": 46.2}, "structure": {"cell": {"a": 10.831, "b": 4.065, "c": 7.079, "beta": 129.33}, "sites": [["Ca", "4i", 0.4313, 0, 0.1615], ["Ir", "4i", 0.2013, 0, 0.3093], ["Si", "4i", 0.1477, 0, 0.5939], ["C", "2a", 0, 0, 0]], "relaxed_in": "r²SCAN", "starting_structure": "a calculated one from the Alexandria database"}, "ground_state": {"method": "r²SCAN", "program": "dft", "energy_above_hull_meV_per_atom": 104, "magnetic_order": "none"}, "notes_on_the_results": {"notes": ["The plasma frequency is 3.47 eV along b, 3.06 at 15° from the normal to the bc plane and 2.01 at 15° from c, with a root mean square of 2.91. On their own k-mesh, these sums have 0.51 states per eV and atom at the Fermi level.", "The resistivity times λ is 15.2 × 10⁻¹⁶ Ω m² along b, 19.5 at 19° from the normal to the bc plane and 46.2 at 19° from c, with a harmonic mean of 21.6."]}, "run_times": {"this_property": ["r²SCAN single point with band energies, 5 runs (7 atoms, 360 k-points): from 8 s (bands at 320 k-points) to 16 s (bands at 1,224 k-points) on 16 vCPUs, summing to 58 s.", "BoltzTraP2, band interpolation and Boltzmann transport, 3 runs (7 atoms, 4 bands): from 3 s (186 irreducible k-points) to 7 s (1,224 irreducible k-points) on 4 vCPUs (AMD EPYC), summing to 13 s.", "Together these used 16 vCPU-minutes."]}}